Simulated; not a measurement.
{"series": "Core levels of the products of the adsorption of the compounds SiX4 on bare CoSi₂(111), ending in a Si–Co–Si trilayer", "what_changes": "the ligands", "about": "These values are gathered from the members' own records, and the series may have further members that aren't given here. A pair of members is compared in the methods that have both. The methods disagree on it if two put it in opposite orders, each by more than any stated margin, and it's otherwise too close to tell if one is within that margin. Signs are counted likewise. A percentage is null where the mean size is within the margin. Agreement between methods doesn't show that they're right.", "quantities": [{"quantity": "Si 2p3/2 binding energy from the Fermi level, in eV", "methods_and_checks": ["Plane-wave PAW DFT in VASP 6.6.1, as the difference of total energies with and without a core hole, corrected on a surface for the hole's periodic images. Each functional takes the same structure, which r²SCAN+rVV10 in our DFT code relaxed, mostly from a learned potential's proposal. Each element's binding energies are tied to one measured line, so the functionals' agreement on their size shows little, and it's their changes between members that test them. The runs have a frozen core, and on our test molecules r²SCAN's 2p shifts of Al, Si, P and S were on average 6 to 7% larger than all-electron PySCF's, by up to 0.6 eV, and some metals' were off by as large a share or more. A small shift whose initial- and final-state parts nearly cancel can be off by a larger one. A member with unlike atoms of an element gives the sort that its note names. Unless the quantity names an element, that atom can be of another element from one member to the next, as the one that binds comes first. Outside metals each face has its own zero, its vacuum level, so a change of binding energy between faces includes that of their potentials, and spectra wouldn't show it as it stands. Members can differ in their site and coverage, and their own records have the known errors."], "members": [{"member": "SiH4", "note": "2p3/2 of Si in SiH3, bonded to 3 H, and to Co of the surface; its sort is unchecked against measurements", "r²SCAN": 99.12, "RPBE": 99.22, "PBEsol": 99.25}, {"member": "SiF4", "note": "2p3/2 of Si in F3Si, bonded to 3 F, and to Co of the surface; its sort is unchecked against measurements", "r²SCAN": 101.44, "RPBE": 101.4, "PBEsol": 101.4}, {"member": "SiCl4", "note": "2p3/2 of Si in Cl2Si, bonded to 2 Cl, and to Co of the surface; its sort is unchecked against measurements", "r²SCAN": 101.14, "RPBE": 101.09, "PBEsol": 101.16}, {"member": "SiBr4", "note": "2p3/2 of Si in Br2Si, bonded to 2 Br, and to Co and Si of the surface; its sort is unchecked against measurements", "r²SCAN": 100.56, "RPBE": 100.54, "PBEsol": 100.64}, {"member": "SiI4", "note": "2p3/2 of Si in I2Si, bonded to 2 I, and to Co and Si of the surface; its sort is unchecked against measurements", "r²SCAN": 100.12, "RPBE": 100.13, "PBEsol": 100.25}], "agreement": {"margin": 0.1, "all methods": {"on_each_member's_sign": {"agree": 5, "disagree": 0}, "on_each_pair's_order": {"agree": 10, "disagree": 0}}, "RPBE against r²SCAN": {"on_each_member's_sign": {"agree": 5, "disagree": 0}, "on_each_pair's_order": {"agree": 10, "disagree": 0}, "mean_difference": 0.0, "mean_absolute_difference_as_percent_of_the_mean_size": 0.0, "mean_absolute_difference_in_changes_between_members_as_percent_of_their_mean_size": 6.2}, "PBEsol against r²SCAN": {"on_each_member's_sign": {"agree": 5, "disagree": 0}, "on_each_pair's_order": {"agree": 10, "disagree": 0}, "mean_difference": 0.064, "mean_absolute_difference_as_percent_of_the_mean_size": 0.1, "mean_absolute_difference_in_changes_between_members_as_percent_of_their_mean_size": 8.0}}}, {"quantity": "shift of the named atom's line from the free molecule's, in eV", "methods_and_checks": ["Plane-wave PAW DFT in VASP 6.6.1, as the difference of total energies with and without a core hole, corrected on a surface for the hole's periodic images. Each functional takes the same structure, which r²SCAN+rVV10 in our DFT code relaxed, mostly from a learned potential's proposal. Each element's binding energies are tied to one measured line, so the functionals' agreement on their size shows little, and it's their changes between members that test them. The runs have a frozen core, and on our test molecules r²SCAN's 2p shifts of Al, Si, P and S were on average 6 to 7% larger than all-electron PySCF's, by up to 0.6 eV, and some metals' were off by as large a share or more. A small shift whose initial- and final-state parts nearly cancel can be off by a larger one. A member with unlike atoms of an element gives the sort that its note names. Unless the quantity names an element, that atom can be of another element from one member to the next, as the one that binds comes first. Outside metals each face has its own zero, its vacuum level, so a change of binding energy between faces includes that of their potentials, and spectra wouldn't show it as it stands. Members can differ in their site and coverage, and their own records have the known errors."], "members": [{"member": "SiH4", "note": "2p3/2 of Si in SiH3, bonded to 3 H, and to Co of the surface; counted from free SiH4's Si bonded to 4 H; its sort is unchecked against measurements", "r²SCAN": -2.69, "RPBE": -2.82, "PBEsol": -2.65}, {"member": "SiF4", "note": "2p3/2 of Si in F3Si, bonded to 3 F, and to Co of the surface; counted from free SiF4's Si bonded to 4 F; its sort is unchecked against measurements", "r²SCAN": -5.14, "RPBE": -5.09, "PBEsol": -5.0}, {"member": "SiCl4", "note": "2p3/2 of Si in Cl2Si, bonded to 2 Cl, and to Co of the surface; counted from free SiCl4's Si bonded to 4 Cl; its sort is unchecked against measurements", "r²SCAN": -3.76, "RPBE": -3.76, "PBEsol": -3.62}, {"member": "SiBr4", "note": "2p3/2 of Si in Br2Si, bonded to 2 Br, and to Co and Si of the surface; counted from free SiBr4's Si bonded to 4 Br; its sort is unchecked against measurements", "r²SCAN": -3.81, "RPBE": -3.73, "PBEsol": -3.64}, {"member": "SiI4", "note": "2p3/2 of Si in I2Si, bonded to 2 I, and to Co and Si of the surface; counted from free SiI4's Si bonded to 4 I; its sort is unchecked against measurements", "r²SCAN": -3.38, "RPBE": -3.32, "PBEsol": -3.26}], "agreement": {"margin": 0.1, "all methods": {"on_each_member's_sign": {"agree": 5, "disagree": 0}, "on_each_pair's_order": {"agree": 9, "disagree": 0, "too_close_to_tell": 1}}, "RPBE against r²SCAN": {"on_each_member's_sign": {"agree": 5, "disagree": 0}, "on_each_pair's_order": {"agree": 9, "disagree": 0, "too_close_to_tell": 1}, "mean_difference": 0.012, "mean_absolute_difference_as_percent_of_the_mean_size": 1.7, "mean_absolute_difference_in_changes_between_members_as_percent_of_their_mean_size": 9.0}, "PBEsol against r²SCAN": {"on_each_member's_sign": {"agree": 5, "disagree": 0}, "on_each_pair's_order": {"agree": 9, "disagree": 0, "too_close_to_tell": 1}, "mean_difference": 0.122, "mean_absolute_difference_as_percent_of_the_mean_size": 3.2, "mean_absolute_difference_in_changes_between_members_as_percent_of_their_mean_size": 5.3}}}, {"quantity": "shift from the substrate's own line, of a surface atom that the species has changed, in eV", "methods_and_checks": ["Plane-wave PAW DFT in VASP 6.6.1, as the difference of total energies with and without a core hole, corrected on a surface for the hole's periodic images. Each functional takes the same structure, which r²SCAN+rVV10 in our DFT code relaxed, mostly from a learned potential's proposal. Each element's binding energies are tied to one measured line, so the functionals' agreement on their size shows little, and it's their changes between members that test them. The runs have a frozen core, and on our test molecules r²SCAN's 2p shifts of Al, Si, P and S were on average 6 to 7% larger than all-electron PySCF's, by up to 0.6 eV, and some metals' were off by as large a share or more. A small shift whose initial- and final-state parts nearly cancel can be off by a larger one. A member with unlike atoms of an element gives the sort that its note names. Unless the quantity names an element, that atom can be of another element from one member to the next, as the one that binds comes first. Outside metals each face has its own zero, its vacuum level, so a change of binding energy between faces includes that of their potentials, and spectra wouldn't show it as it stands. Members can differ in their site and coverage, and their own records have the known errors."], "members": [{"member": "SiH4", "note": "2p3/2 of surface Co bonded to 7 Si, and to Si of the species; its sort is unchecked against measurements", "r²SCAN": 0.0, "RPBE": -0.02, "PBEsol": -0.03}, {"member": "SiF4", "note": "2p3/2 of surface Co bonded to 7 Si, and to Si of the species; its sort is unchecked against measurements", "r²SCAN": 0.14, "RPBE": 0.11, "PBEsol": 0.11}, {"member": "SiCl4", "note": "2p3/2 of surface Co bonded to 7 Si, and to Si of the species; its sort is unchecked against measurements", "r²SCAN": 0.44, "RPBE": 0.38, "PBEsol": 0.38}, {"member": "SiBr4", "note": "2p3/2 of surface Co bonded to 7 Si, and to Si of the species; its sort is unchecked against measurements", "r²SCAN": 0.09, "RPBE": 0.06, "PBEsol": 0.07}, {"member": "SiI4", "note": "2p3/2 of surface Co bonded to 7 Si, and to Si of the species; its sort is unchecked against measurements", "r²SCAN": 0.12, "RPBE": 0.1, "PBEsol": 0.1}], "agreement": {"margin": 0.1, "all methods": {"on_each_member's_sign": {"agree": 2, "disagree": 0, "too_close_to_tell": 3}, "on_each_pair's_order": {"agree": 6, "disagree": 0, "too_close_to_tell": 4}}, "RPBE against r²SCAN": {"on_each_member's_sign": {"agree": 2, "disagree": 0, "too_close_to_tell": 3}, "on_each_pair's_order": {"agree": 6, "disagree": 0, "too_close_to_tell": 4}, "mean_difference": -0.032, "mean_absolute_difference_as_percent_of_the_mean_size": 20.3, "mean_absolute_difference_in_changes_between_members_as_percent_of_their_mean_size": 9.7}, "PBEsol against r²SCAN": {"on_each_member's_sign": {"agree": 2, "disagree": 0, "too_close_to_tell": 3}, "on_each_pair's_order": {"agree": 6, "disagree": 0, "too_close_to_tell": 4}, "mean_difference": -0.032, "mean_absolute_difference_as_percent_of_the_mean_size": 20.3, "mean_absolute_difference_in_changes_between_members_as_percent_of_their_mean_size": 9.7}}}]}